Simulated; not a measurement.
{"formula": "CsCuS", "space_group": "Pnma", "property": "spin–orbit splittings at the band edges", "method": {"name": "r²SCAN with spin–orbit coupling", "program": "dft", "known_error": "In our tests on 11 semiconductors with no atom heavier than tellurium, r²SCAN's split-off energies were typically 5% under the measured ones (in Carrier and Wei, arXiv:cond-mat/0403409), while its gaps are usually too narrow, and its spin splittings have had only one test against measurement (Sakano et al., arXiv:1205.3005)."}, "notes": ["The bands, and so the gap, were made self-consistent with spin–orbit coupling, with no atom moved.", "The crystal has an inversion, which with time reversal keeps every level twofold, so no band's spins are split.", "The remaining notes are on the crystal's structure and ground state.", "r²SCAN+rVV10 puts Cu's and Ag's filled d levels too high, so such a compound's gap is typically 0.6 to 1.1 eV too narrow, and can close."], "caution": "The crystal's structure or ground state is in some doubt; see the notes after the results.", "values": {"r²SCAN_gap_without_the_coupling_eV": 1.65, "r²SCAN_gap_with_the_coupling_eV": 1.64, "valence_top_at": "Γ", "conduction_bottom_at": "Γ", "valence_spin_splitting_meV": 0, "valence_spin_splitting_coefficient_α_eV_Å": 0, "conduction_spin_splitting_meV": 0, "conduction_spin_splitting_coefficient_α_eV_Å": 0}, "structure": {"cell": {"a": 10.029, "b": 5.019, "c": 7.788}, "sites": [["Cs", "4c", 0.1736, 0.25, 0.3696], ["Cu", "4a", 0, 0, 0], ["S", "4c", 0.567, 0.25, 0.7057]], "relaxed_in": "r²SCAN+rVV10", "starting_structure": "a calculated one, made by putting other elements into a structure from the Materials Project or the Crystallography Open Database and relaxing it with the learned potential PET-OMat"}, "ground_state": {"method": "r²SCAN+rVV10", "program": "dft", "energy_above_hull_meV_per_atom": 0, "magnetic_order": "none"}, "notes_on_the_results": {"notes": ["Without the coupling, neither edge is a threefold level that lies clear of the other bands, so no split-off energy is given.", "The remaining notes are on the crystal's structure and ground state.", "The crystal's relaxation moved far from the starting structure."]}, "run_times": {"this_property": ["r²SCAN single point, 2 runs (12 atoms): 13 s (45 k-points) and 18 s (96 k-points) on 4 vCPUs (Intel Xeon).", "r²SCAN single point with band energies (12 atoms, 45 k-points, bands at 63 k-points): 14 s on 16 vCPUs (Intel Xeon).", "r²SCAN single point with band energies (12 atoms, 45 k-points, bands at 4 k-points): 11 s on 4 vCPUs (Intel Xeon).", "r²SCAN+SOC single point with band energies (12 atoms, 45 k-points, with a search for the band edges over many further k-points): 34 s on 16 vCPUs (Intel Xeon).", "Together these used 16 vCPU-minutes."]}}